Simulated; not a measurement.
{"formula": "Li2(N2H4)(BH4)2", "space_group": "P2_12_12_1", "property": "phonon spectrum", "method": {"name": "harmonic phonons by finite displacements in r²SCAN+rVV10", "program": "The DFT code for the forces and phonopy 4.13 for the interpolation, with our own scripts for the force constants and sums", "known_error": "In our tests of r²SCAN on insulators without moments, the highest optical frequency at Γ, without any longitudinal shift, was typically 1.3% from the measured one (91 crystals) and the entropy at 298 K 1.2% (62), with nine in ten within about 6 and 4%, but one soft polar mode was 30% too low."}, "notes": ["The force constants are from frozen waves at 8 distinct wavevectors, on a superlattice that is at least 13 Å across.", "The LO–TO splitting is from Born charges and ε∞ found by perturbation theory with r²SCAN.", "The optical frequencies at Γ are without the shift of the longitudinal modes.", "The sums over the modes are given whether or not the crystal survives to each temperature, and leave out anharmonicity and thermal expansion.", "An instability between the calculated wavevectors could be missed, as could a weak one to a uniform strain.", "The Debye temperature is that of a Debye spectrum with the same mean frequency, and can lie far from the usual one, which rests on the sound waves.", "The dispersion's lines are in the reciprocal axes of the conventional cell, and run from Γ up to the wave that doubles the primitive cell. A point with * is interpolated, which is least sure for the lowest branches, and can make a real mode imaginary. At ζ = 0 the longitudinal modes have their shift for that direction. Only the lowest and the highest modes are listed, and … stands for the rest.", "Wavevectors q are in the reciprocal axes of the conventional cell.", "The remaining notes are on the crystal's structure and ground state.", "The gap in r²SCAN+rVV10 is typically 20 to 30% too narrow, by our tests."], "caution": "Some of these results are doubtful; see the notes after them.", "values": {"has_imaginary_modes": null, "highest_frequency_cm-1": 3475, "optical_frequencies_at_gamma_cm-1": [53, 74, 87, 94, 94, 103, 112, 118, 122, 127, 135, 142, 145, 150, 154, 154, 154, 156, 167, 172, 176, 176, 192, 192, 195, 195, 198, 203, 208, 211, 211, 216, 218, 230, 232, 235, 238, 239, 245, 247, 256, 262, 263, 264, 266, 273, 276, 278, 278, 282, 287, 290, 295, 296, 297, 306, 312, 319, 321, 326, 328, 357, 361, 364, 366, 387, 389, 397, 397, 409, 415, 421, 422, 430, 439, 451, 453, 458, 464, 471, 474, 481, 485, 485, 491, 492, 493, 497, 511, 511, 514, 531, 532, 574, 586, 591, 595, 968, 969, 972, 977, 1088, 1088, 1089, 1089, 1096, 1096, 1097, 1098, 1112, 1113, 1113, 1113, 1139, 1140, 1141, 1142, 1142, 1143, 1153, 1159, 1168, 1168, 1170, 1177, 1178, 1179, 1186, 1187, 1235, 1235, 1238, 1239, 1257, 1257, 1259, 1259, 1275, 1275, 1275, 1276, 1292, 1292, 1295, 1295, 1308, 1308, 1311, 1311, 1363, 1363, 1364, 1364, 1426, 1428, 1429, 1430, 1650, 1651, 1652, 1652, 1668, 1671, 1678, 1680, 2339, 2340, 2340, 2341, 2361, 2361, 2366, 2366, 2377, 2378, 2379, 2380, 2382, 2383, 2383, 2384, 2405, 2406, 2424, 2425, 2426, 2427, 2432, 2432, 2437, 2439, 2441, 2446, 2462, 2463, 2464, 2465, 3386, 3386, 3388, 3388, 3403, 3404, 3404, 3405, 3458, 3458, 3464, 3464, 3470, 3470, 3470, 3470], "highest_longitudinal_frequency_at_gamma_cm-1": 3475, "frequencies_at_zone_boundary_cm-1": {"q = (0, 0, 1/2)": [34, 34, 46, 46, 71, 71, 97, 97, 109, 109, 111, 111, 133, 133, 144, 144, 149, 149, 153, 153, 165, 165, 174, 174, 189, 189, 191, 191, 196, 196, 206, 206, 211, 211, 217, 217, 231, 231, 238, 238, 242, 242, 254, 254, 262, 262, 266, 266, 272, 272, 282, 282, 285, 285, 292, 292, 298, 298, 310, 310, 322, 322, 327, 327, 359, 359, 370, 370, 387, 387, 397, 397, 415, 415, 419, 419, 435, 435, 451, 451, 465, 465, 472, 472, 483, 483, 488, 488, 492, 492, 511, 511, 514, 514, 531, 531, 584, 584, 593, 593, 968, 968, 976, 976, 1088, 1088, 1089, 1089, 1096, 1096, 1098, 1098, 1112, 1112, 1113, 1113, 1140, 1140, 1140, 1140, 1143, 1143, 1157, 1157, 1168, 1168, 1175, 1175, 1179, 1179, 1187, 1187, 1235, 1235, 1238, 1238, 1257, 1257, 1259, 1259, 1275, 1275, 1276, 1276, 1292, 1292, 1295, 1295, 1308, 1308, 1311, 1311, 1363, 1363, 1364, 1364, 1428, 1428, 1430, 1430, 1651, 1651, 1652, 1652, 1669, 1669, 1680, 1680, 2339, 2339, 2342, 2342, 2361, 2361, 2366, 2366, 2378, 2378, 2380, 2380, 2382, 2382, 2384, 2384, 2406, 2406, 2425, 2425, 2426, 2426, 2432, 2432, 2438, 2438, 2448, 2448, 2464, 2464, 2465, 2465, 3386, 3386, 3388, 3388, 3403, 3403, 3404, 3404, 3458, 3458, 3464, 3464, 3470, 3470, 3470, 3470], "q = (0, 1/2, 0)": [57, 57, 78, 78, 97, 97, 103, 103, 105, 105, 124, 124, 127, 127, 134, 134, 138, 138, 147, 147, 173, 173, 179, 179, 181, 181, 192, 192, 196, 196, 210, 210, 214, 214, 216, 216, 230, 230, 237, 237, 242, 242, 250, 250, 260, 260, 263, 263, 280, 280, 282, 282, 291, 291, 294, 294, 299, 299, 305, 305, 340, 340, 341, 341, 356, 356, 362, 362, 392, 392, 394, 394, 417, 417, 423, 423, 442, 442, 446, 446, 468, 468, 471, 471, 481, 481, 489, 489, 495, 495, 498, 498, 521, 521, 522, 522, 582, 582, 593, 593, 968, 968, 974, 974, 1088, 1088, 1090, 1090, 1096, 1096, 1097, 1097, 1112, 1112, 1112, 1112, 1139, 1139, 1141, 1141, 1143, 1143, 1156, 1156, 1173, 1173, 1174, 1174, 1179, 1179, 1182, 1182, 1238, 1238, 1239, 1239, 1258, 1258, 1258, 1258, 1276, 1276, 1276, 1276, 1289, 1289, 1298, 1298, 1308, 1308, 1310, 1310, 1364, 1364, 1364, 1364, 1426, 1426, 1429, 1429, 1652, 1652, 1654, 1654, 1669, 1669, 1676, 1676, 2339, 2339, 2340, 2340, 2364, 2364, 2364, 2364, 2379, 2379, 2380, 2380, 2383, 2383, 2385, 2385, 2416, 2416, 2422, 2422, 2427, 2427, 2430, 2430, 2439, 2439, 2442, 2442, 2461, 2461, 2469, 2469, 3387, 3387, 3388, 3388, 3404, 3404, 3405, 3405, 3458, 3458, 3462, 3462, 3472, 3472, 3474, 3474], "q = (0, 1/2, 1/2)": [69, 69, 84, 84, 87, 87, 93, 93, 110, 110, 125, 125, 132, 132, 132, 132, 140, 140, 141, 141, 174, 174, 180, 180, 182, 182, 188, 188, 198, 198, 208, 208, 213, 213, 215, 215, 231, 231, 237, 237, 245, 245, 249, 249, 260, 260, 261, 261, 281, 281, 281, 281, 291, 291, 294, 294, 301, 301, 302, 302, 339, 339, 340, 340, 358, 358, 362, 362, 392, 392, 393, 393, 420, 420, 421, 421, 442, 442, 445, 445, 468, 468, 473, 473, 483, 483, 484, 484, 496, 496, 498, 498, 522, 522, 522, 522, 584, 584, 591, 591, 969, 969, 974, 974, 1089, 1089, 1090, 1090, 1096, 1096, 1097, 1097, 1112, 1112, 1112, 1112, 1140, 1140, 1141, 1141, 1143, 1143, 1156, 1156, 1173, 1173, 1174, 1174, 1178, 1178, 1182, 1182, 1238, 1238, 1239, 1239, 1258, 1258, 1258, 1258, 1276, 1276, 1276, 1276, 1289, 1289, 1298, 1298, 1308, 1308, 1310, 1310, 1364, 1364, 1364, 1364, 1426, 1426, 1429, 1429, 1652, 1652, 1654, 1654, 1669, 1669, 1676, 1676, 2340, 2340, 2340, 2340, 2364, 2364, 2364, 2364, 2379, 2379, 2380, 2380, 2384, 2384, 2385, 2385, 2417, 2417, 2420, 2420, 2428, 2428, 2429, 2429, 2440, 2440, 2443, 2443, 2461, 2461, 2469, 2469, 3386, 3386, 3388, 3388, 3404, 3404, 3405, 3405, 3458, 3458, 3462, 3462, 3473, 3473, 3473, 3473], "q = (1/2, 0, 0)": [73, 73, 86, 86, 89, 89, 95, 95, 102, 102, 114, 114, 122, 122, 137, 137, 146, 146, 151, 151, 173, 173, 176, 176, 182, 182, 198, 198, 200, 200, 207, 207, 212, 212, 218, 218, 222, 222, 227, 227, 244, 244, 254, 254, 260, 260, 271, 271, 280, 280, 284, 284, 287, 287, 299, 299, 303, 303, 316, 316, 338, 338, 340, 340, 355, 355, 373, 373, 387, 387, 394, 394, 422, 422, 432, 432, 434, 434, 444, 444, 458, 458, 466, 466, 480, 480, 484, 484, 492, 492, 501, 501, 514, 514, 525, 525, 581, 581, 597, 597, 970, 970, 971, 971, 1089, 1089, 1089, 1089, 1096, 1096, 1097, 1097, 1111, 1111, 1112, 1112, 1141, 1141, 1143, 1143, 1146, 1146, 1151, 1151, 1169, 1169, 1170, 1170, 1179, 1179, 1189, 1189, 1235, 1235, 1238, 1238, 1257, 1257, 1259, 1259, 1275, 1275, 1275, 1275, 1300, 1300, 1302, 1302, 1306, 1306, 1306, 1306, 1363, 1363, 1364, 1364, 1426, 1426, 1428, 1428, 1650, 1650, 1651, 1651, 1674, 1674, 1677, 1677, 2339, 2339, 2340, 2340, 2360, 2360, 2366, 2366, 2376, 2376, 2379, 2379, 2382, 2382, 2395, 2395, 2405, 2405, 2427, 2427, 2427, 2427, 2431, 2431, 2439, 2439, 2443, 2443, 2462, 2462, 2463, 2463, 3387, 3387, 3388, 3388, 3404, 3404, 3404, 3404, 3460, 3460, 3461, 3461, 3470, 3470, 3470, 3470], "q = (1/2, 0, 1/2)": [74, 74, 82, 82, 91, 91, 94, 94, 102, 102, 116, 116, 126, 126, 133, 133, 147, 147, 152, 152, 171, 171, 174, 174, 185, 185, 198, 198, 202, 202, 206, 206, 211, 211, 216, 216, 224, 224, 225, 225, 244, 244, 253, 253, 260, 260, 272, 272, 278, 278, 285, 285, 287, 287, 300, 300, 301, 301, 317, 317, 337, 337, 340, 340, 360, 360, 368, 368, 387, 387, 390, 390, 425, 425, 430, 430, 435, 435, 443, 443, 461, 461, 466, 466, 478, 478, 484, 484, 492, 492, 502, 502, 514, 514, 525, 525, 581, 581, 597, 597, 970, 970, 971, 971, 1089, 1089, 1089, 1089, 1096, 1096, 1097, 1097, 1112, 1112, 1112, 1112, 1142, 1142, 1143, 1143, 1147, 1147, 1150, 1150, 1169, 1169, 1170, 1170, 1179, 1179, 1188, 1188, 1235, 1235, 1238, 1238, 1257, 1257, 1259, 1259, 1275, 1275, 1275, 1275, 1301, 1301, 1301, 1301, 1306, 1306, 1306, 1306, 1363, 1363, 1364, 1364, 1426, 1426, 1428, 1428, 1650, 1650, 1651, 1651, 1675, 1675, 1676, 1676, 2339, 2339, 2341, 2341, 2360, 2360, 2366, 2366, 2376, 2376, 2379, 2379, 2382, 2382, 2395, 2395, 2406, 2406, 2427, 2427, 2428, 2428, 2429, 2429, 2439, 2439, 2445, 2445, 2460, 2460, 2464, 2464, 3387, 3387, 3387, 3387, 3404, 3404, 3404, 3404, 3460, 3460, 3461, 3461, 3470, 3470, 3470, 3470], "q = (1/2, 1/2, 0)": [82, 82, 89, 89, 103, 103, 104, 104, 117, 117, 121, 121, 125, 125, 128, 128, 140, 140, 140, 140, 162, 162, 173, 173, 193, 193, 196, 196, 199, 199, 207, 207, 216, 216, 222, 222, 238, 238, 238, 238, 242, 242, 247, 247, 260, 260, 265, 265, 278, 278, 280, 280, 289, 289, 291, 291, 310, 310, 312, 312, 347, 347, 348, 348, 362, 362, 363, 363, 388, 388, 389, 389, 426, 426, 426, 426, 450, 450, 450, 450, 454, 454, 460, 460, 466, 466, 470, 470, 498, 498, 499, 499, 518, 518, 519, 519, 587, 587, 595, 595, 970, 970, 970, 970, 1089, 1089, 1090, 1090, 1096, 1096, 1096, 1096, 1111, 1111, 1112, 1112, 1142, 1142, 1142, 1142, 1147, 1147, 1148, 1148, 1172, 1172, 1174, 1174, 1179, 1179, 1181, 1181, 1237, 1237, 1238, 1238, 1258, 1258, 1258, 1258, 1275, 1275, 1275, 1275, 1300, 1300, 1301, 1301, 1306, 1306, 1306, 1306, 1364, 1364, 1364, 1364, 1427, 1427, 1427, 1427, 1652, 1652, 1653, 1653, 1672, 1672, 1674, 1674, 2339, 2339, 2340, 2340, 2363, 2363, 2364, 2364, 2377, 2377, 2378, 2378, 2385, 2385, 2386, 2386, 2419, 2419, 2420, 2420, 2428, 2428, 2430, 2430, 2440, 2440, 2442, 2442, 2463, 2463, 2464, 2464, 3387, 3387, 3388, 3388, 3404, 3404, 3404, 3404, 3459, 3459, 3460, 3460, 3472, 3472, 3473, 3473], "q = (1/2, 1/2, 1/2)": [85, 85, 85, 85, 103, 103, 103, 103, 118, 118, 118, 118, 128, 128, 128, 128, 142, 142, 142, 142, 167, 167, 167, 167, 195, 195, 195, 195, 204, 204, 204, 204, 219, 219, 219, 219, 238, 238, 238, 238, 244, 244, 244, 244, 262, 262, 262, 262, 279, 279, 279, 279, 290, 290, 290, 290, 311, 311, 311, 311, 347, 347, 347, 347, 363, 363, 363, 363, 388, 388, 388, 388, 426, 426, 426, 426, 450, 450, 450, 450, 457, 457, 457, 457, 468, 468, 468, 468, 499, 499, 499, 499, 519, 519, 519, 519, 591, 591, 591, 591, 970, 970, 970, 970, 1090, 1090, 1090, 1090, 1096, 1096, 1096, 1096, 1111, 1111, 1111, 1111, 1142, 1142, 1142, 1142, 1147, 1147, 1147, 1147, 1173, 1173, 1173, 1173, 1180, 1180, 1180, 1180, 1238, 1238, 1238, 1238, 1258, 1258, 1258, 1258, 1275, 1275, 1275, 1275, 1301, 1301, 1301, 1301, 1306, 1306, 1306, 1306, 1364, 1364, 1364, 1364, 1427, 1427, 1427, 1427, 1652, 1652, 1652, 1652, 1673, 1673, 1673, 1673, 2340, 2340, 2340, 2340, 2363, 2363, 2363, 2363, 2378, 2378, 2378, 2378, 2386, 2386, 2386, 2386, 2420, 2420, 2420, 2420, 2429, 2429, 2429, 2429, 2441, 2441, 2441, 2441, 2463, 2463, 2463, 2463, 3388, 3388, 3388, 3388, 3404, 3404, 3404, 3404, 3460, 3460, 3460, 3460, 3472, 3472, 3472, 3472]}, "dispersion_cm-1": {"(ζ, 0, 0)": {"ζ = 0": [0, 0, 0, 53, 74, 87, 94, 94, 103, 112, 118, 122, 127, 135, 142, 145, 154, 154, "…", 3459, 3464, 3464, 3470, 3470, 3470, 3470], "ζ = 1/4*": [41, 48, 66, 82, 84, 87, 96, 96, 98, 111, 113, 114, 127, 128, 134, "…", 3463, 3470, 3470, 3470, 3470], "ζ = 1/2": [73, 73, 86, 86, 89, 89, 95, 95, 102, 102, 114, 114, 122, 122, 137, 137, 146, 146, 151, 151, 173, 173, 176, 176, 182, 182, 198, 198, 200, 200, "…", 3404, 3404, 3460, 3460, 3461, 3461, 3470, 3470, 3470, 3470]}, "(0, ζ, 0)": {"ζ = 0": [0, 0, 0, 53, 74, 87, 94, 94, 103, 113, 118, 122, 127, 137, 142, 146, 150, "…", 3466, 3470, 3470, 3470, 3475], "ζ = 1/4*": [28, 42, 66, 75, 82, 88, 90, 101, 102, 108, 121, 122, 123, 130, 141, "…", 3464, 3470, 3472, 3472, 3475], "ζ = 1/2": [57, 57, 78, 78, 97, 97, 103, 103, 105, 105, 124, 124, 127, 127, 134, 134, 138, 138, 147, 147, 173, 173, 179, 179, 181, 181, 192, 192, 196, 196, "…", 3405, 3405, 3458, 3458, 3462, 3462, 3472, 3472, 3474, 3474]}, "(0, 0, ζ)": {"ζ = 0": [0, 0, 0, 53, 74, 87, 94, 94, 103, 112, 118, 122, 127, 135, 142, 145, 150, "…", 3464, 3465, 3470, 3470, 3470, 3470], "ζ = 1/4*": [18, 23, 34, 51, 65, 89, 90, 100, 106, 110, 111, 122, 126, 135, 142, "…", 3464, 3470, 3470, 3470, 3470], "ζ = 1/2": [34, 34, 46, 46, 71, 71, 97, 97, 109, 109, 111, 111, 133, 133, 144, 144, 149, 149, 153, 153, 165, 165, 174, 174, 189, 189, 191, 191, 196, 196, "…", 3405, 3405, 3458, 3458, 3464, 3464, 3470, 3470, 3470, 3470]}}, "density_of_states": {"bin_width_cm-1": 200, "percent_of_modes": [13, 20, 13, 0, 2, 13, 11, 2, 4, 0, 0, 7, 7, 0, 0, 0, 2, 6]}, "mean_frequency_cm-1": 1145, "mean_frequency_by_element_cm-1": {"Li": 323, "B": 565, "N": 590, "H": 1471}, "debye_temperature_of_the_mean_frequency_K": 2196, "widest_gap_cm-1": 917, "branch_groups": [{"branches": 68, "range_cm-1": [0, 379], "kinetic_energy_percent": {"H": 30, "B": 26, "Li": 23, "N": 21}}, {"branches": 4, "range_cm-1": [385, 400], "kinetic_energy_percent": {"H": 62, "Li": 32}}, {"branches": 24, "range_cm-1": [409, 532], "kinetic_energy_percent": {"H": 62, "Li": 29}}, {"branches": 4, "range_cm-1": [574, 598], "kinetic_energy_percent": {"H": 82, "N": 12}}, {"branches": 4, "range_cm-1": [968, 977], "kinetic_energy_percent": {"N": 85, "H": 15}}, {"branches": 8, "range_cm-1": [1088, 1098], "kinetic_energy_percent": {"H": 85, "B": 14}}, {"branches": 4, "range_cm-1": [1111, 1115], "kinetic_energy_percent": {"H": 85, "B": 14}}, {"branches": 8, "range_cm-1": [1139, 1159], "kinetic_energy_percent": {"H": 85}}, {"branches": 8, "range_cm-1": [1168, 1189], "kinetic_energy_percent": {"H": 89}}, {"branches": 4, "range_cm-1": [1235, 1240], "kinetic_energy_percent": {"H": 90}}, {"branches": 4, "range_cm-1": [1257, 1260], "kinetic_energy_percent": {"H": 96}}, {"branches": 4, "range_cm-1": [1275, 1276], "kinetic_energy_percent": {"H": 98}}, {"branches": 8, "range_cm-1": [1289, 1311], "kinetic_energy_percent": {"H": 90}}, {"branches": 4, "range_cm-1": [1363, 1364], "kinetic_energy_percent": {"H": 100}}, {"branches": 4, "range_cm-1": [1426, 1430], "kinetic_energy_percent": {"H": 83, "N": 17}}, {"branches": 4, "range_cm-1": [1650, 1654], "kinetic_energy_percent": {"H": 94}}, {"branches": 4, "range_cm-1": [1668, 1680], "kinetic_energy_percent": {"H": 95}}, {"branches": 4, "range_cm-1": [2339, 2343], "kinetic_energy_percent": {"H": 98}}, {"branches": 4, "range_cm-1": [2360, 2367], "kinetic_energy_percent": {"H": 99}}, {"branches": 8, "range_cm-1": [2376, 2398], "kinetic_energy_percent": {"H": 91}}, {"branches": 12, "range_cm-1": [2405, 2450], "kinetic_energy_percent": {"H": 91}}, {"branches": 4, "range_cm-1": [2460, 2469], "kinetic_energy_percent": {"H": 91}}, {"branches": 4, "range_cm-1": [3386, 3388], "kinetic_energy_percent": {"H": 96}}, {"branches": 4, "range_cm-1": [3403, 3406], "kinetic_energy_percent": {"H": 96}}, {"branches": 8, "range_cm-1": [3458, 3475], "kinetic_energy_percent": {"H": 92}}], "zero_point_energy_meV_per_atom": 212.9, "vibrational_free_energy_meV_per_atom": {"50 K": 213, "100 K": 212, "200 K": 207, "298 K": 199, "600 K": 152, "1000 K": 54}, "vibrational_entropy_J_per_K_mol_atoms": {"50 K": 0.6, "100 K": 2.4, "200 K": 6.6, "298 K": 10.2, "600 K": 19.1, "1000 K": 27.9}, "isochoric_heat_capacity_J_per_K_mol_atoms": {"50 K": 1.4, "100 K": 4.1, "200 K": 8.0, "298 K": 10.3, "600 K": 15.3, "1000 K": 19.2}, "isochoric_specific_heat_at_298_K_J_per_g_K": 2.45, "mean_on_site_force_constant_N_per_m": {"Li": 51, "B": 501, "N": 743, "H": 186}, "rms_displacement_along_one_axis_at_298_K_Å": null, "rms_displacement_along_one_axis_at_0_K_Å": null, "rms_displacement_by_axis_at_298_K_Å": null}, "structure": {"cell": {"a": 6.72, "b": 7.398, "c": 11.429}, "sites": [["Li", "4a", 0.2505, 0.0928, 0.2324], ["Li", "4a", 0.2384, 0.5822, 0.2572], ["B", "4a", -0.005, 0.9394, 0.8905], ["B", "4a", 0.0038, 0.8449, 0.2798], ["N", "4a", 0.0854, 0.963, 0.584], ["N", "4a", 0.1154, 0.392, 0.9125], ["H", "4a", -0.0073, 0.0445, 0.8072], ["H", "4a", 0.0068, 0.9869, 0.3345], ["H", "4a", 0.0241, 0.0216, 0.9808], ["H", "4a", -0.0006, 0.7211, 0.3502], ["H", "4a", 0.0718, 0.0998, 0.592], ["H", "4a", 0.1009, 0.2561, 0.9244], ["H", "4a", 0.1657, 0.3624, 0.6013], ["H", "4a", 0.1405, 0.3388, 0.285], ["H", "4a", 0.1442, 0.9441, 0.5027], ["H", "4a", 0.1502, 0.8339, 0.2172], ["H", "4a", 0.1253, 0.8253, 0.878], ["H", "4a", 0.195, 0.4396, 0.9821]], "relaxed_in": "r²SCAN+rVV10", "starting_structure": "a measured one from the Crystallography Open Database"}, "ground_state": {"method": "r²SCAN+rVV10", "program": "dft", "energy_above_hull_meV_per_atom": 121, "magnetic_order": "none"}, "notes_on_the_results": {"notes": ["The mode of 34 cm⁻¹ at q = (0, 0, 1/2) is within the calculation's noise of zero, and so might be imaginary.", "The zone's boundary is listed only where a wave doubles the cell. The softest mode there has 37% of its kinetic energy on N, 28% on B, 19% on Li and 16% on H, and moves the atoms mostly along b.", "A mode at Γ or on the zone's boundary is too soft, beside the calculation's noise, to be sure of its frequency or that it's real, so the displacements are unsettled and may be far off, and the sums at 50 to 200 K are less sure than the rest.", "The remaining notes are on the crystal's structure and ground state.", "The crystal's relaxation moved far from the starting structure.", "Its volume ends 10% smaller than in the measured structure from which it began. The calculation leaves out thermal and zero-point expansion."]}, "run_times": {"this_property": ["r²SCAN+rVV10 single point, 488 runs: from 9 s (72 atoms, 32 k-points) to 51 s (144 atoms, 16 k-points) on 16 vCPUs, summing to 3.6 h.", "r²SCAN DFPT permittivity and Born charges with their ground state (72 atoms, 18 k-points, further k-points of its own for the field's response): 25 s on 16 vCPUs (Intel Xeon).", "phonopy, phonon spectrum and thermal properties from given force constants (72 atoms): 20 s on 4 vCPUs (AMD EPYC).", "phonopy, phonon density of states from given force constants (72 atoms): 7 s on 4 vCPUs (AMD EPYC).", "phonopy, phonon dispersion from given force constants (72 atoms): 3 s on 4 vCPUs (AMD EPYC).", "Together these used 58 vCPU-hours."]}}